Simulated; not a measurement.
{"formula": "Y2MgPt3Ga4", "space_group": "P-4m2", "property": "orbital make-up of the electronic states", "method": {"name": "r²SCAN, with Löwdin's projections of the states", "program": "our DFT code", "known_error": "In our tests on 61 crystals, our DFT code and VASP agreed within 0.05 eV on a centre and 1 point on a share nine times in ten, but another choice of orbitals often changes a share by 10 to 60% of itself, and typically moves a centre by 0.1 eV, or by 0.3 for an early metal's d and 0.7 for a metal's p."}, "notes": ["Our DFT code projects the states on free atoms' orbitals, made orthogonal by Löwdin's method, and our own script averages over energy, so counts and shares are approximate.", "A shell's centre is the mean energy of the middle 80% of its filled states, over all its element's atoms, and its marks are the means around their 10% and 90% points. Its count includes its share of the bonds, so a formally empty shell has one too.", "Energies are from the Fermi level, and states are counted down to −12 eV, or −17 for Y 4d, Ga 4s and Ga 4p. A shell may have gaps between its marks, so its centre is a mean and needn't be a level. Weight in a distant band can pull a mark far out, and the centre too.", "Densities of states are of both spins, and are converged to about 5%, except beside narrow peaks and in dips. Those at the Fermi level are averaged over about 0.1 eV, so beside a steep edge they take in its tail.", "The rest of the states lies in shells that aren't named, such as most elements' outer s, or in no orbital, as between the atoms. Most metals' empty p shells aren't projected on, so their neighbours' counts and shares take in part of that weight.", "The d shell of Y is wide enough to take in part of the neighbours' states, so its weight in the filled states and at the Fermi level can be too high.", "These states are calculated without spin–orbit coupling, which would split Pt 5d."], "structure": {"cell": {"a": 4.128, "c": 11.007}, "sites": [["Y", "2g", 0, 0.5, 0.261], ["Mg", "1a", 0, 0, 0], ["Pt", "1b", 0.5, 0.5, 0], ["Pt", "2g", 0, 0.5, 0.633], ["Ga", "1c", 0.5, 0.5, 0.5], ["Ga", "1d", 0, 0, 0.5], ["Ga", "2g", 0, 0.5, 0.8545]], "relaxed_in": "r²SCAN", "starting_structure": "a calculated one from the Alexandria database"}, "values": {"filled_shells": {"Y 4d": {"electrons_per_atom": 2.0, "centre_eV": -2.5, "lower_mark_eV": -6.8, "upper_mark_eV": -0.2}, "Pt 5d": {"electrons_per_atom": 9.0, "centre_eV": -3.71, "lower_mark_eV": -5.2, "upper_mark_eV": -2.1}, "Ga 4s": {"electrons_per_atom": 1.2, "centre_eV": -6.97, "lower_mark_eV": -9.4, "upper_mark_eV": -2.0}, "Ga 4p": {"electrons_per_atom": 2.4, "centre_eV": -3.15, "lower_mark_eV": -6.8, "upper_mark_eV": -0.4}}, "states_at_the_fermi_level_per_eV_per_atom": 0.5, "mean_states_per_eV_per_atom_in_ranges_from_the_fermi_level": {"−1.5 to 0 eV": 0.49, "−0.3 to 0 eV": 0.54, "0 to 0.3 eV": 0.47, "0 to 1.5 eV": 0.38}, "shares_at_the_fermi_level_percent": {"Ga 4p": 41, "Y 4d": 32, "Pt 5d": 16, "Ga 4s": 3, "the rest": 8}, "states_at_the_fermi_level_per_eV_per_atom_of_its_element": {"Y 4d": 0.81, "Pt 5d": 0.28, "Ga 4s": 0.038, "Ga 4p": 0.51}}, "ground_state": {"method": "r²SCAN", "program": "our DFT code", "energy_above_hull_meV_per_atom": 70, "magnetic_order": "none"}, "notes_on_the_results": {"notes": ["Within 1.5 eV of the Fermi level the density of states, per eV and atom and averaged over about 0.1 eV, is highest (0.56) at −0.25 eV. Within 1.5 eV of the Fermi level it is lowest (0.28) at +1.25 eV."]}, "run_times": {"this_property": ["Our DFT code, r²SCAN single point with density of states (10 atoms, 324 k-points, 1,536-point k-mesh for the density of states): 30 s on 16 vCPUs (AMD EPYC)."]}}